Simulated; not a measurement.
{"formula": "CuPdSbS3", "space_group": "P2_12_12_1", "property": "electric field gradients and quadrupole couplings", "method": {"name": "r²SCAN", "program": "dft", "known_error": "In our tests on 74 crystals, 83 quadrupole couplings of various elements lay typically 10% from the measured ones, and within 25% four times in five, though small ones can be far off."}, "notes": ["The gradients are for atoms at rest. Vzz is the tensor's principal value of largest size. A coupling is the size of eQVzz/h, for the isotope's tabulated quadrupole moment Q (Stone, IAEA, INDC(NDS)-0833, 2021). A site's number counts its element's sites in the structure's order.", "Spin–orbit coupling is left out, which can move the gradients at and beside Sb. In our tests it moved some heavy elements' by next to nothing, and Bi's in Bi₂Se₃ by over half.", "The remaining notes are on the crystal's structure and ground state.", "r²SCAN puts Cu's and Ag's filled d levels too high, so such a compound's gap is typically 0.6 to 1.1 eV too narrow, and can close."], "structure": {"cell": {"a": 5.013, "b": 7.557, "c": 12.714}, "sites": [["Cu", "4a", 0.0266, 0.1184, 0.4361], ["Pd", "4a", 0.0059, 0.6303, 0.7508], ["Sb", "4a", 0.0417, 0.1241, 0.1278], ["S", "4a", 0.2203, 0.1284, 0.9134], ["S", "4a", 0.2284, 0.6295, 0.9161], ["S", "4a", 0.2491, 0.379, 0.7054]], "relaxed_in": "r²SCAN", "starting_structure": "a calculated one from the Open Quantum Materials Database"}, "values": {"sites": {"Cu": {"Vzz_1e21_V_per_m2": 1.83, "asymmetry": 0.58, "Vzz_axis": "at 13° to its shortest bond (to S)", "isotope": "63Cu", "quadrupole_coupling_size_MHz": 9.71, "highest_NQR_line_MHz": 5.12}, "Pd": {"Vzz_1e21_V_per_m2": null}, "Sb": {"Vzz_1e21_V_per_m2": -23.8, "asymmetry": 0.34, "isotope": "121Sb", "quadrupole_coupling_size_MHz": 312, "highest_NQR_line_MHz": 91.6}, "S1": {"Vzz_1e21_V_per_m2": -8.7, "asymmetry": 0.51, "isotope": "33S", "quadrupole_coupling_size_MHz": 14.6, "highest_NQR_line_MHz": 7.61}, "S2": {"Vzz_1e21_V_per_m2": -8.27, "asymmetry": 0.78, "isotope": "33S", "quadrupole_coupling_size_MHz": 13.9, "highest_NQR_line_MHz": 7.61}, "S3": {"Vzz_1e21_V_per_m2": -3.04, "asymmetry": 0.5, "isotope": "33S", "quadrupole_coupling_size_MHz": 5.1, "highest_NQR_line_MHz": 2.66}}}, "ground_state": {"method": "r²SCAN", "program": "dft", "energy_above_hull_meV_per_atom": 0, "magnetic_order": "none"}, "notes_on_the_results": {"notes": ["In 10²¹ V/m², Vzz comes out as +1.1 (asymmetry 0.58) at Pd. That isn't given as a value, since it's what is left of large parts that cancel, on which our codes have disagreed.", "By Löwdin's projections, Cu's d orbitals hold 9.74 electrons, and dxy + dx²−y² − (dxz + dyz)/2 − dz² is +0.01, with z along the axis of Vzz. These counts move charge from anions to cations, so they compare only between sites with like neighbours, and to about 0.03 electron. A positive imbalance makes Vzz more positive, but uneven p orbitals, which aren't counted, often outweigh it."]}, "run_times": {"this_property": ["r²SCAN single point with electric field gradients (24 atoms, 96 k-points): 23 s on 16 vCPUs (AMD EPYC).", "r²SCAN single point (24 atoms, 96 k-points): 33 s on 16 vCPUs (AMD EPYC).", "Together these used 15 vCPU-minutes."]}}